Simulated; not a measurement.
{"formula": "Sr2Ag3InSn4", "space_group": "P-4m2", "property": "optical response and colour of a metal", "method": {"name": "r²SCAN", "program": "dft", "known_error": "In our tests on 21 metals, its reflectance near 633 nm missed the measured one by 4 percentage points in the median, but by 19 to 28 in copper, TiN and AuAl₂, and in an earlier test by 38 in VN."}, "notes": ["The spectrum is that of independent particles, without local fields or spin–orbit coupling. The free electrons' damping isn't calculated, but taken as 0.1 eV. The transitions between bands are smeared by 0.1 eV, and their lifetimes, which would smooth peaks and dips, are left out.", "A reflectance is a flat surface's at normal incidence, and the colour is that of its mirror reflection in daylight. They and ε are means over polarisations. The film is free-standing and has that mean ε, and the sunlight is AM1.5G. The sphere is far smaller than the wavelength, and a value for a range is a mean over photon energy. The dip is the lowest clear local minimum from 390 to 750 nm, and its place is only rough.", "r²SCAN puts the filled d bands of Ag too high, so any transitions from them begin too low, in a true metal by some tenths of an eV.", "The lowest plasmon is taken as the first energy at which ε₁ rises through zero with an ε₂ under 2, or under 5 if that zero is sharp. The strongest peak of energy loss can lie far higher. Over 8 eV ε₁ often grazes zero, so the plasmon can be many eV wide, and another zero could have counted. Its energy hasn't been tested against measurement."], "values": {"unscreened_plasma_energy_of_free_electrons_eV": 4.41, "least_unscreened_plasma_energy_over_polarisations_eV": 1.65, "polarisation_of_plasmon_and_onset": "across c", "lowest_plasmon_eV": 11.65, "interband_onset_eV": null, "reflectance_percent": {"450 nm": 52, "550 nm": 54, "633 nm": 50, "650 nm": 50}, "permittivity_at_633_nm": {"ε1": 3.9, "ε2": 19}, "dip_in_reflectance": {"wavelength_nm": 650, "reflectance_percent": 50}, "interband_ε2": {"0.5 eV": 31, "0.75 eV": 23, "1 eV": 16, "1.25 eV": 16, "1.5 eV": 17, "2 eV": 19, "3 eV": 15, "5 eV": 4.6}, "colour_CIELAB": {"L*": 78, "a*": -3, "b*": 0, "C*": 3}, "sunlight_absorbed_by_an_opaque_piece_percent": 43, "daylight_through_a_10_nm_film_percent": 23, "width_of_hyperbolic_range_eV": 0.07, "absorption_of_a_small_sphere_in_water_um2_per_um3": {"400 to 700 nm": 15, "700 to 1350 nm": 6.6}, "mean_interband_ε2_from_800_to_2500_nm": 20}, "structure": {"cell": {"a": 4.6, "c": 12.361}, "sites": [["Sr", "2g", 0, 0.5, 0.2548], ["Ag", "1a", 0, 0, 0], ["Ag", "2g", 0, 0.5, 0.6386], ["In", "1b", 0.5, 0.5, 0], ["Sn", "1c", 0.5, 0.5, 0.5], ["Sn", "1d", 0, 0, 0.5], ["Sn", "2g", 0, 0.5, 0.8573]], "relaxed_in": "r²SCAN", "starting_structure": "a calculated one from the Alexandria database"}, "ground_state": {"method": "r²SCAN", "program": "dft", "energy_above_hull_meV_per_atom": 0, "magnetic_order": "none"}, "notes_on_the_results": {"notes": ["The free electrons' plasma energy is 4.41 eV (5.3 across c and 1.6 along c). The plasmon is given for light polarised across c, where the crystal conducts best. That polarisation's ε₁ first rises through zero at 1.70 eV, but with an ε₂ of 14 that is too damped to count as a plasmon. The lowest zero that is sharp, or has little loss, is the plasmon at 11.65 eV.", "Up to 8 eV, the mean ε₂ of the transitions between bands has a local peak of 20 at 2.2 eV. For light polarised across c, the ε₂ of the transitions between bands is already over 1 at 0.3 eV, the lowest energy that is looked at, so no onset is given. A clear window, in which it stays under 1 just above the plasmon, is looked for only where the plasmon lies under 5 eV.", "At 633 nm, depending on the polarisation, it reflects 48% across c and 53% along c, a contrast of 5 points.", "The absorption of a small sphere of it in water has no strong, clear peak between 0.5 and 5 eV, but rises to 118 μm² per μm³ by 5 eV. The sphere's plasmon needs ε₁ near −3.5 and a small ε₂.", "From 1.01 eV to 1.08 eV the crystal is hyperbolic: ε₁ is negative for one polarisation and positive for another, and in both larger in size than ε₂. The loss matters least at 1.04 eV, where ε is −20 + 18i across c and 16 + 14i along c. Its lower end is set by the positive ε₁, and just beyond it ε is 15 + 15i along c. Its upper end is set by the negative ε₁, and just beyond it ε is −16 + 16i across c."]}, "run_times": {"this_property": ["r²SCAN single point with independent-particle optics (10 atoms, 256 k-points, 128-point k-mesh for the optics, 156 bands, k·p interpolation between the k-points): 2.1 min on 4 vCPUs (AMD EPYC)."]}}